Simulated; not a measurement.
{"formula": "Sr2TiNbO6", "space_group": "P4/mmm", "property": "a calculation that gave no result", "of": {"calculation": "magnetocrystalline anisotropy", "settings": {"functional": "r2SCAN", "self-consistent": false}}, "method": {"name": "magnetocrystalline anisotropy, for the crystal as relaxed in r²SCAN+U (U = 1.4 eV on Ti)", "program": "dft"}, "notes": ["The remaining notes are on the crystal's structure and ground state.", "r²SCAN+U can choose the wrong magnetic order, or give one to a crystal that really has none."], "caution": "The crystal's structure or ground state is in some doubt; see the notes after the results.", "structure": {"cell": {"a": 3.98, "c": 7.952}, "sites": [["Sr", "2g", 0, 0, 0.2347], ["Ti", "1c", 0.5, 0.5, 0], ["Nb", "1d", 0.5, 0.5, 0.5], ["O", "2e", 0, 0.5, 0.5], ["O", "2f", 0, 0.5, 0], ["O", "2h", 0.5, 0.5, 0.2481]], "relaxed_in": "r²SCAN+U (U = 1.4 eV on Ti)", "starting_structure": "a calculated one from the Alexandria database"}, "ground_state": {"method": "r²SCAN+U", "program": "dft", "energy_above_hull_meV_per_atom": 5, "magnetic_order": "ferromagnetic", "kind_of_order_is_decided_in_this_method": false}, "notes_on_the_results": {"notes": ["The anisotropy is not settled, since its moments vanish in this functional.", "The remaining notes are on the crystal's structure and ground state.", "The crystal lies 5 meV per atom above another structure of this formula, one from Alexandria in space group C2/m.", "The magnetic order is undecided, since the lowest states are too close to rank with confidence.", "The crystal comes out as a metal with its U, which suits insulators: a U favours moments, and an order of charges or orbitals that would open a gap can be missed."]}, "run_times": {"this_calculation": ["r²SCAN single point with force-theorem magnetic anisotropy, stopped by an error, 3 runs (10 atoms, 432 k-points, spin-polarised): 26 to 54 s each on 16 vCPUs (AMD EPYC), summing to 1.8 min."]}}